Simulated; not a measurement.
{"formula": "CaP", "space_group": "P-62m", "property": "point defect", "of": {"defect": "interstitial H"}, "method": {"name": "r²SCAN supercell at one k-point, searched from several starting structures in PBEsol, corrected for its size, and set against HSE06's band edges", "program": "VASP 6.6.1, with our DFT code for the band edges and the permittivity, and pydefect 0.10.1 for the correction", "known_error": "Hydrogen's levels were 0.07 eV from measured ones on average in eight semiconductors; formation energies were 0.5 eV off for Schottky and Frenkel pairs, nearly all in halides, and a like calculation of neutral oxygen vacancies was 0.8 eV off."}, "notes": ["Charges from +1 to −1 were calculated, in a supercell of 48 atoms whose images lie 9.5 Å apart. There, at one mean-value k-point, away from Γ, VASP relaxed 14 defect structures with PBEsol, and then, with r²SCAN, the best at each charge that the defect held. A relaxation stops, often at its first step in the second functional, once it is predicted to gain under 4 meV more in the first or 8 meV in the second, and that gain is counted. One that runs out of steps may have up to 50 meV left. The size correction (after Kumagai and Oba) uses a static permittivity of 10.0 to 15.3 by axis.", "H₂ is taken as no richer than at 1000 K and 1 bar, and all else is at 0 K."], "caution": "Some of these results are doubtful; see the notes after them.", "structure": {"cell": {"a": 7.638, "c": 5.724}, "sites": [["Ca", "3f", 0.3083, 0, 0], ["Ca", "3g", 0.6428, 0, 0.5], ["P", "2e", 0, 0, 0.3042], ["P", "4h", "1/3", "2/3", 0.2007]], "relaxed_in": "r²SCAN", "starting_structure": "a calculated one from the Materials Project"}, "values": {"host_band_gap_eV": 1.0, "stable_charges": [1, -1], "further_charges_may_be_stable": true, "transition_levels": [{"charges": "+1/-1", "above_valence_band_eV": 0.1, "below_conduction_band_eV": 0.9}], "formation_energy_with_fermi_level_at_valence_band_top_eV": {"+1": 1.03, "-1": 1.23}, "formation_energy_with_fermi_level_in_mid_gap_eV": 0.73, "growth_for_these_energies": {"favours_the_defect": "most", "chemical_potentials_from_elements_at_0_K_eV": {"H": -0.71}, "in_equilibrium_with": ["H₂ gas at 1000 K and 1 bar"]}}, "ground_state": {"method": "r²SCAN", "program": "our DFT code", "energy_above_hull_meV_per_atom": 0, "magnetic_order": "none"}, "notes_on_the_results": {"notes": ["Aligned by the mean electrostatic potential, HSE06's valence-band top lies 0.22 eV below r²SCAN's, and its conduction-band bottom 0.18 eV above r²SCAN's, whose gap is 0.61 eV with the supercell's settings. Unless it is said below, a deep level stays put while those edges move, so its depth changes by that edge's shift.", "The level (+1/−1) takes more than one electron at once, but there the charge 0 lies 0.05 eV higher by a hydrogen-like estimate, so near that a negative U isn't shown.", "At a charge of +1, it has 1 P at 1.47 Å. At a charge of −1, it has 2 P at 1.67 Å.", "The level (+1/−1) lies so near the valence-band top that the charge +1 may not be stable. Only its likeliest places were calculated, so a lower one may have been missed. Only the nearest neighbours are listed, so longer bonds may be left out.", "The remaining notes are on the crystal's structure and ground state.", "At its size, the gap in r²SCAN is typically 20 to 40% too narrow, by our tests, and can be under half the real one."]}, "run_times": {"this_property": ["Our DFT code, r²SCAN single point (12 atoms, 36 k-points): 12 s on 4 vCPUs (Intel Xeon).", "Our DFT code, HSE06 single point with band energies (12 atoms, 80 k-points, bands at 2 k-points): 78 s on 16 vCPUs (Intel Xeon).", "Our DFT code, r²SCAN single point with band energies (12 atoms, 80 k-points, bands at 4 k-points): 11 s on 4 vCPUs (Intel Xeon).", "Our DFT code, r²SCAN DFPT Γ-point phonons, permittivity and Born charges with their ground state (12 atoms, 96 k-points, 288-point k-mesh for the density and further k-points of its own for the field's response): 81 s on 16 vCPUs (AMD EPYC).", "pydefect, finite-size charge corrections, 17 runs: 2 to 5 s each on 4 vCPUs (AMD EPYC), summing to 59 s.", "Its runs, timed or not, include those on the perfect crystal, and any on an element, but not those behind its hull of competing phases."]}}